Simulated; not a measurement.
{"series": "Ions by the loss of NH2 from AlFₙ(NH2), in the gas", "what_changes": "the number of F ligands, n", "about": "These values are gathered from the members' own records, and the series may have further members that aren't given here. A pair of members is compared in the methods that have both. The methods disagree on it if two put it in opposite orders, each by more than any stated margin, and it's otherwise too close to tell if one is within that margin. Signs are counted likewise. A percentage is null where the mean size is within the margin. Agreement between methods doesn't show that they're right.", "quantities": [{"quantity": "the threshold at 0 K of dissociative attachment, with the electron on what is lost, in eV", "methods_and_checks": ["A threshold is the least energy that an electron has to bring for the parts at rest, with no barrier or resonance calculated, and a negative one means that the step gives out energy. Single points in PySCF, in a triple-zeta basis with diffuse functions (quadruple zeta for CCSD(T)), on ωB97X-D3(BJ) structures, with a shared spin–orbit shift and, unless the value is vertical, zero-point energy. A member may never have been made. Each ion has the lowest form that any start reached. Other isomers weren't searched for, and may lie lower. Thresholds of attachment aren't checked against measurements."], "members": [{"member": "e⁻ + Al(NH2) → Al + NH2⁻", "ωB97M-V": 3.77, "PBE0-D3(BJ)": 3.67, "r²SCAN-D4": 3.64, "B2GP-PLYP-D3(BJ)": 3.68, "CCSD(T)": 3.64}, {"member": "e⁻ + AlF(NH2) → AlF + NH2⁻", "ωB97M-V": 1.48, "PBE0-D3(BJ)": 1.85, "r²SCAN-D4": 1.99, "B2GP-PLYP-D3(BJ)": 1.73, "CCSD(T)": 1.61}, {"member": "e⁻ + AlF2(NH2) → AlF2 + NH2⁻", "ωB97M-V": 4.0, "PBE0-D3(BJ)": 3.86, "r²SCAN-D4": 3.82, "B2GP-PLYP-D3(BJ)": 3.92, "CCSD(T)": 3.9}], "agreement": {"margin": 0.05, "all methods": {"on_each_member's_sign": {"agree": 3, "disagree": 0}, "on_each_pair's_order": {"agree": 3, "disagree": 0}}, "PBE0-D3(BJ) against ωB97M-V": {"on_each_member's_sign": {"agree": 3, "disagree": 0}, "on_each_pair's_order": {"agree": 3, "disagree": 0}, "mean_difference": 0.0433, "mean_absolute_difference_as_percent_of_the_mean_size": 6.6, "mean_absolute_difference_in_changes_between_members_as_percent_of_their_mean_size": 20.2}, "r²SCAN-D4 against ωB97M-V": {"on_each_member's_sign": {"agree": 3, "disagree": 0}, "on_each_pair's_order": {"agree": 3, "disagree": 0}, "mean_difference": 0.0667, "mean_absolute_difference_as_percent_of_the_mean_size": 8.9, "mean_absolute_difference_in_changes_between_members_as_percent_of_their_mean_size": 27.4}, "B2GP-PLYP-D3(BJ) against ωB97M-V": {"on_each_member's_sign": {"agree": 3, "disagree": 0}, "on_each_pair's_order": {"agree": 3, "disagree": 0}, "mean_difference": 0.0267, "mean_absolute_difference_as_percent_of_the_mean_size": 4.5, "mean_absolute_difference_in_changes_between_members_as_percent_of_their_mean_size": 13.5}, "CCSD(T) against ωB97M-V": {"on_each_member's_sign": {"agree": 3, "disagree": 0}, "on_each_pair's_order": {"agree": 3, "disagree": 0}, "mean_difference": -0.0333, "mean_absolute_difference_as_percent_of_the_mean_size": 3.9, "mean_absolute_difference_in_changes_between_members_as_percent_of_their_mean_size": 10.3}}}, {"quantity": "the threshold at 0 K of dissociative ionisation, in eV", "methods_and_checks": ["A threshold is the least energy that an electron has to bring for the parts at rest, with no barrier or resonance calculated, and a negative one means that the step gives out energy. Single points in PySCF, in a triple-zeta basis with diffuse functions (quadruple zeta for CCSD(T)), on ωB97X-D3(BJ) structures, with a shared spin–orbit shift and, unless the value is vertical, zero-point energy. A member may never have been made. Each ion has the lowest form that any start reached. Other isomers weren't searched for, and may lie lower. The check that follows covers only the members that are marked as within it. On 16 measured thresholds of dissociative ionisation (of halomethanes, three hydrides and three carbonyls), ωB97M-V is off by a mean of 0.25 eV (2.1%), which passes the limit of 3% that was set beforehand, as do its trends."], "members": [{"member": "e⁻ + Al(NH2) → Al⁺ + NH2 + 2 e⁻", "ωB97M-V": 10.09, "PBE0-D3(BJ)": 10.29, "r²SCAN-D4": 10.33, "B2GP-PLYP-D3(BJ)": 10.21, "CCSD(T)": 10.33}, {"member": "e⁻ + AlF(NH2) → AlF⁺ + NH2 + 2 e⁻", "ωB97M-V": 11.91, "PBE0-D3(BJ)": 11.98, "r²SCAN-D4": 11.93, "B2GP-PLYP-D3(BJ)": 11.94, "CCSD(T)": 12.0}, {"member": "e⁻ + AlF2(NH2) → AlF2⁺ + NH2 + 2 e⁻", "ωB97M-V": 13.24, "PBE0-D3(BJ)": 13.2, "r²SCAN-D4": 13.15, "B2GP-PLYP-D3(BJ)": 13.23, "CCSD(T)": 13.25}], "agreement": {"margin": 0.05, "all methods": {"on_each_member's_sign": {"agree": 3, "disagree": 0}, "on_each_pair's_order": {"agree": 3, "disagree": 0}}, "PBE0-D3(BJ) against ωB97M-V": {"on_each_member's_sign": {"agree": 3, "disagree": 0}, "on_each_pair's_order": {"agree": 3, "disagree": 0}, "mean_difference": 0.0767, "mean_absolute_difference_as_percent_of_the_mean_size": 0.9, "mean_absolute_difference_in_changes_between_members_as_percent_of_their_mean_size": 7.6}, "r²SCAN-D4 against ωB97M-V": {"on_each_member's_sign": {"agree": 3, "disagree": 0}, "on_each_pair's_order": {"agree": 3, "disagree": 0}, "mean_difference": 0.0567, "mean_absolute_difference_as_percent_of_the_mean_size": 1.0, "mean_absolute_difference_in_changes_between_members_as_percent_of_their_mean_size": 10.5}, "B2GP-PLYP-D3(BJ) against ωB97M-V": {"on_each_member's_sign": {"agree": 3, "disagree": 0}, "on_each_pair's_order": {"agree": 3, "disagree": 0}, "mean_difference": 0.0467, "mean_absolute_difference_as_percent_of_the_mean_size": 0.5, "mean_absolute_difference_in_changes_between_members_as_percent_of_their_mean_size": 4.1}, "CCSD(T) against ωB97M-V": {"on_each_member's_sign": {"agree": 3, "disagree": 0}, "on_each_pair's_order": {"agree": 3, "disagree": 0}, "mean_difference": 0.113, "mean_absolute_difference_as_percent_of_the_mean_size": 1.0, "mean_absolute_difference_in_changes_between_members_as_percent_of_their_mean_size": 7.3}}}, {"quantity": "the threshold at 0 K of dissociative attachment, with the electron on what remains, in eV", "methods_and_checks": ["A threshold is the least energy that an electron has to bring for the parts at rest, with no barrier or resonance calculated, and a negative one means that the step gives out energy. Single points in PySCF, in a triple-zeta basis with diffuse functions (quadruple zeta for CCSD(T)), on ωB97X-D3(BJ) structures, with a shared spin–orbit shift and, unless the value is vertical, zero-point energy. A member may never have been made. Each ion has the lowest form that any start reached. Other isomers weren't searched for, and may lie lower. Thresholds of attachment aren't checked against measurements."], "members": [{"member": "e⁻ + Al(NH2) → Al⁻ + NH2", "ωB97M-V": 4.12, "PBE0-D3(BJ)": 3.7, "r²SCAN-D4": 3.58, "B2GP-PLYP-D3(BJ)": 4.02, "CCSD(T)": 3.93}, {"member": "e⁻ + AlF2(NH2) → AlF2⁻ + NH2", "ωB97M-V": 2.59, "PBE0-D3(BJ)": 2.51, "r²SCAN-D4": 2.57, "B2GP-PLYP-D3(BJ)": 2.68, "CCSD(T)": 2.63}], "agreement": {"margin": 0.05, "all methods": {"on_each_member's_sign": {"agree": 2, "disagree": 0}, "on_each_pair's_order": {"agree": 1, "disagree": 0}}, "PBE0-D3(BJ) against ωB97M-V": {"on_each_member's_sign": {"agree": 2, "disagree": 0}, "on_each_pair's_order": {"agree": 1, "disagree": 0}, "mean_difference": -0.25, "mean_absolute_difference_as_percent_of_the_mean_size": 7.5, "mean_absolute_difference_in_changes_between_members_as_percent_of_their_mean_size": 22.2}, "r²SCAN-D4 against ωB97M-V": {"on_each_member's_sign": {"agree": 2, "disagree": 0}, "on_each_pair's_order": {"agree": 1, "disagree": 0}, "mean_difference": -0.28, "mean_absolute_difference_as_percent_of_the_mean_size": 8.3, "mean_absolute_difference_in_changes_between_members_as_percent_of_their_mean_size": 34.0}, "B2GP-PLYP-D3(BJ) against ωB97M-V": {"on_each_member's_sign": {"agree": 2, "disagree": 0}, "on_each_pair's_order": {"agree": 1, "disagree": 0}, "mean_difference": -0.005, "mean_absolute_difference_as_percent_of_the_mean_size": 2.8, "mean_absolute_difference_in_changes_between_members_as_percent_of_their_mean_size": 12.4}, "CCSD(T) against ωB97M-V": {"on_each_member's_sign": {"agree": 2, "disagree": 0}, "on_each_pair's_order": {"agree": 1, "disagree": 0}, "mean_difference": -0.075, "mean_absolute_difference_as_percent_of_the_mean_size": 3.4, "mean_absolute_difference_in_changes_between_members_as_percent_of_their_mean_size": 15.0}}}]}